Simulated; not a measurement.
{"formula": "Sr3SnGe3", "space_group": "Cmcm", "property": "relaxed structure and formation energy", "method": {"name": "r²SCAN", "program": "dft", "known_error": "On alloys and other crystals with few anions or none in our tests, it missed measured formation enthalpies by 0.05 eV per atom and volumes by 1.5% on average. Its competing phases and elements may have used any of our builds. Put on one zero, their energies agreed within 0.13 meV per atom in nine of ten, but about one magnetic run in fifty ended in another state."}, "notes": ["A learned potential took the relaxation's first steps, and DFT finished it. No distortion of lower symmetry was looked for, except any that an order of spins or orbitals brings, so the crystal may be unstable against one.", "The values with spin–orbit coupling rest on a further run, with no atom moved. All the others leave it out.", "The hull is built from a list of measured and predicted phases of these elements, in the same method. Most of those were relaxed by a learned potential and then loosely by DFT, which in a few left the potential's cell as it was.", "The states at the Fermi level are averaged over about 0.1 eV.", "A label such as Sr1 counts that element's sites, in the structure's order.", "The formation energy is relative to fcc Sr (ferromagnetic in r²SCAN, unlike the real metal; the moments lower that metal by about 8 meV per Sr atom), grey Sn and diamond Ge.", "Our list of phases has no other structure of this formula, so none was compared.", "r²SCAN puts grey tin, the reference for Sn, about 0.1 eV per atom too far below white tin, the metal (against the real difference in Mehl et al., arXiv:2010.07168). So a metal's formation energy can be about 0.1 eV too high for each Sn atom, as our fit to measured intermetallics also finds, with a wide scatter. That changes its energy above the hull only where elemental Sn is a competing phase."], "structure": {"cell": {"a": 4.687, "b": 11.395, "c": 14.68}, "sites": [["Sr", "4c", 0, 0.0033, 0.25], ["Sr", "8f", 0, 0.2938, 0.099], ["Sn", "4a", 0, 0, 0], ["Ge", "4c", 0, 0.7141, 0.25], ["Ge", "8f", 0, 0.415, 0.6072]], "relaxed_in": "r²SCAN", "before_relaxation": {"source": "a calculated one from the Alexandria database", "space_group": "Cmcm", "cell": {"a": 4.72, "b": 11.478, "c": 14.737}, "sites": [["Sr", "4c", 0, 0.0038, 0.25], ["Sr", "8f", 0, 0.294, 0.0998], ["Sn", "4a", 0, 0, 0], ["Ge", "4c", 0, 0.7159, 0.25], ["Ge", "8f", 0, 0.4156, 0.607]]}}, "values": {"formation_energy_eV_per_atom": -0.633, "energy_above_hull_meV_per_atom": 45, "cohesive_energy_eV_per_atom": 3.53, "band_gap_eV": 0.0, "states_at_fermi_level_per_eV_per_atom": 0.36, "unenhanced_sommerfeld_coefficient_mJ_per_K2_per_mol_of_atoms": 0.85, "density_g_per_cm3": 5.08, "volume_Å3_per_atom": 28.0, "magnetic_order": "none", "formation_energy_with_spin_orbit_eV_per_atom": -0.633, "band_gap_with_spin_orbit_eV": 0.0, "states_at_fermi_level_with_spin_orbit_per_eV_per_atom": 0.35, "dimensions_of_bonding": 3, "is_polar": false, "nearest_neighbours_Å": {"Ge–Ge": 2.56, "Sn–Ge": 2.98, "Sr–Ge": 3.28}, "neighbours": {"Sr1": "7 Ge (4 at 3.28, 1 at 3.30 and 2 at 3.36 Å), 2 Sn at 3.67 Å and 6 Sr (2 at 3.98 and 4 at 4.01 Å)", "Sr2": "6 Ge at 3.32 to 3.35 Å, 3 Sn (2 at 3.62 and 1 at 3.65 Å) and 5 Sr (2 at 3.87, 1 at 3.98 and 2 at 4.01 Å)", "Sn": "4 Ge at 2.98 Å and 8 Sr (4 at 3.62, 2 at 3.65 and 2 at 3.67 Å)", "Ge1": "2 Ge at 2.56 Å (110° apart) and 7 Sr (1 at 3.30, 4 at 3.35 and 2 at 3.36 Å)", "Ge2": "1 Ge at 2.56 Å, 2 Sn at 2.98 Å and 6 Sr at 3.28 to 3.34 Å"}, "lowest_mixture_of_other_formulas": [{"formula": "SrGe2", "space_group": "P-3m1", "share_of_atoms": 0.429, "formation_energy_eV_per_atom": -0.572, "structure_is_from": "the Materials Project"}, {"formula": "SrGe", "space_group": "Cmcm", "share_of_atoms": 0.286, "formation_energy_eV_per_atom": -0.721, "structure_is_from": "the Materials Project"}, {"formula": "SrSn", "space_group": "Cmcm", "share_of_atoms": 0.286, "formation_energy_eV_per_atom": -0.795, "structure_is_from": "the Materials Project"}], "energy_above_that_mixture_meV_per_atom": 45}, "notes_on_the_results": {"notes": ["The relaxed crystal is itself among the listed phases, one from Alexandria.", "No moments survive from a start with parallel spins."]}, "run_times": {"relaxation_and_ground_state": ["The learned potential PET-MAD, first guess at the structure, which DFT may not use (14 atoms): 13 s on 4 vCPUs (AMD EPYC).", "r²SCAN single point, 2 runs (14 atoms): 14 s (96 k-points, light settings) and 22 s (24 k-points, spin-polarised) on 4 vCPUs (AMD EPYC).", "r²SCAN single point, 2 runs (14 atoms): 9 s (96 k-points, spin-polarised, light settings) and 12 s (288 k-points) on 16 vCPUs (AMD EPYC).", "r²SCAN relaxation (14 atoms, 96 k-points, 6 steps): 13 s on 16 vCPUs (AMD EPYC).", "r²SCAN single point with band energies (14 atoms, 180 k-points, bands at 124 k-points): 24 s on 16 vCPUs (AMD EPYC).", "r²SCAN single point with density of states (14 atoms, 54 k-points, 432-point k-mesh for the density of states): 13 s on 16 vCPUs (AMD EPYC).", "r²SCAN+SOC single point with density of states (14 atoms, 54 k-points, 432-point k-mesh for the density of states): 47 s on 16 vCPUs (AMD EPYC).", "Together these used 35 vCPU-minutes."]}}